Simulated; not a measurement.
{"formula": "CaAg2GeF8", "space_group": "P2/m", "property": "electric field gradients and quadrupole couplings", "method": {"name": "r²SCAN", "program": "dft", "known_error": "In our tests on 74 crystals, 83 quadrupole couplings of various elements lay typically 10% from the measured ones, and within 25% four times in five, though small ones can be far off."}, "notes": ["The gradients are for atoms at rest. Vzz is the tensor's principal value of largest size. A coupling is the size of eQVzz/h, for the isotope's tabulated quadrupole moment Q (Stone, IAEA, INDC(NDS)-0833, 2021). A site's number counts its element's sites in the structure's order.", "The remaining notes are on the crystal's structure and ground state.", "r²SCAN puts Cu's and Ag's filled d levels too high, so such a compound's gap is typically 1 to 2 eV too narrow, and can close."], "caution": "Some of these results are doubtful; see the notes after them.", "values": {"sites": {"Ag": {"Vzz_1e21_V_per_m2": 8.26, "asymmetry": 0.32}, "Ca": {"Vzz_1e21_V_per_m2": -6.11, "asymmetry": 0.91, "Vzz_axis": "towards a neighbouring F", "isotope": "43Ca", "quadrupole_coupling_size_MHz": 6.03, "highest_NQR_line_MHz": 1.18}, "Ge": {"Vzz_1e21_V_per_m2": -3.66, "asymmetry": 0.84, "isotope": "73Ge", "quadrupole_coupling_size_MHz": 17.3, "highest_NQR_line_MHz": 2.72}, "F1": {"Vzz_1e21_V_per_m2": -2.54, "asymmetry": 0.42}, "F2": {"Vzz_1e21_V_per_m2": 15.2, "asymmetry": 0.11}, "F3": {"Vzz_1e21_V_per_m2": 12.9, "asymmetry": 0.33}}}, "structure": {"cell": {"a": 4.639, "b": 6.728, "c": 5.682, "beta": 93.51}, "sites": [["Ag", "2i", 0, 0.2645, 0], ["Ca", "1g", 0.5, 0, 0.5], ["Ge", "1h", 0.5, 0.5, 0.5], ["F", "2m", 0.119, 0, 0.2562], ["F", "2n", 0.1779, 0.5, 0.312], ["F", "4o", 0.3626, 0.3023, 0.6807]], "relaxed_in": "r²SCAN", "starting_structure": "a calculated one from the Alexandria database"}, "ground_state": {"method": "r²SCAN", "program": "dft", "energy_above_hull_meV_per_atom": 81, "magnetic_order": "none"}, "notes_on_the_results": {"notes": ["Where the asymmetry is near 1, Vzz's sign and axis say little."]}, "run_times": {"this_property": ["r²SCAN single point with electric field gradients (12 atoms, 224 k-points): 19 s on 4 vCPUs (AMD EPYC)."]}}